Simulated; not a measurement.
{"film": "amorphous In–Ga oxide (In:Ga = 1:5)", "defect": "an oxygen vacancy", "method": "Plane-wave PAW DFT in VASP 6.6.1, with the potentials In_d, Ga_d_GW, Zn, O and H, at 450 eV, in a periodic amorphous cell of about 72 metal atoms, made self-consistent at the one k-point (¼, ¼, ¼). Each run begins with a rough one in PBEsol, which in a charged cell gives a BRMIX warning, as it starts from neutral atoms. Every run is a single point at a structure that r²SCAN relaxed in our DFT code, in a cell that a learned potential had quenched. A defect's structure is a minimum from a search about one site. It needn't be the lowest there, nor its charge the stable one. The cell has one defect for about 100 O, and a uniform background cancels any charge. Its O are matched to the perfect film's by the least movement, which also names any vacant site, and a distance from the defect is from the nearest of that site and its H. r²SCAN and LAK are meta-GGAs, and HSE06 is a screened hybrid. A shift is a core electron's binding energy, as XPS sees it, less its element's mean in the perfect cell. An initial-state shift has no hole, and is that of the depth of r²SCAN's 1s level, for the metals too. A shift with the hole comes from the cost in total energy of taking an electron from one atom's O 1s, In 3d, Ga 2p or Zn 2p shell and out of the cell, while the valence electrons relax, without spin, and the atoms and the other core electrons are held. That cost less the 1s level's depth is set against its mean over eight O, or two atoms of that metal, drawn at random from the perfect cell, and the difference is added to the initial-state shift. A defect's cell is aligned with the perfect one on the levels of the half of the atoms that lie furthest from the defect. The atoms described are any hydroxyl's O, the nearest metal to any H on metal and, where electrons are trapped, the nearby metal or pair of metals whose spheres gain most s electrons in r²SCAN. Beside an H, those must also match the metals that hold the electrons in our DFT code. If that leaves no O or no metal, the most changed one is added, which is that within 4 Å whose 1s level the defect moves most, up or down. In, Ga and Zn count as bonded to O within 2.65, 2.35 and 2.5 Å, and to H within 2.45, 2.2 and 2.25, and H to O within 1.3.", "film's_making": "The film is modelled by 8 cubic, periodic and stoichiometric cells of 180 atoms, with no surface and no hydrogen of their own. A learned potential cooled each from a melt, at 10 K/ps from 1,900 to 700 K, at no pressure. r²SCAN relaxed the cells to zero pressure, though a cube keeps a shear stress of about 1 GPa, and aged them: it put a vacancy (neutral, and +2) or a proton at each O, or a hydride beside each metal atom, relaxed, undid that and relaxed again, and kept any form that was over 0.04 eV lower with no O–O or metal–metal bond. A wider search can still find lower ones. A sputtered or ALD film isn't made so, and its structure may differ.", "known_errors": "An initial-state shift can have the wrong sign beside a defect: in our first 450 or so defects, r²SCAN's hole added 0.4 to 1.0 eV at a hydroxyl, and took 0.3 to 1.0 eV from a metal with trapped electrons, 0.2 ± 0.1 from a hydride's metal and 0.1 ± 0.2 from an O beside a vacancy. Beside a charged defect that was alone, with no free carriers, the shifts would be roughly 0.2 eV higher for each positive charge and lower for each negative one, which can be 100% of them, and that isn't added. The few drawn atoms leave the zero of the shifts with a hole unsure by about 0.04 eV, or 8% of a shift of 0.5 eV. In five defects' cells, a cutoff of 600 eV or four k-points moved r²SCAN's shifts by at most 0.01 eV, or 2% of their mean size. Between gases, such shifts were within about 5% of those of PySCF with all electrons, though each metal had only two or three gases. No larger cell was tried, and no second code has repeated a film.", "lab_check": "Against hydroxyls' measured O 1s shifts in eight crystalline hydroxides and oxyhydroxides, r²SCAN's were 14% (0.16 eV) off on average, mostly too small, which passes our bar of 25%. LAK's and HSE06's were 12% off. In amorphous InGaZnO₄, ZnGa₂O₄ and ZnAl₂O₄, seven separations of O 1s from a metal's line, less the same in that metal's own oxide, were 92% (0.23 eV) off in r²SCAN, which misses that bar, though the sources themselves scatter by 0.1 to 0.3 eV. The shifts of metal–metal bonds in GaSe and InSe had the right sign and were 33% too small, but are too few for a test. No shift at a vacancy or a hydride was checked.", "series": "XPS shifts: oxygen vacancies in amorphous In–Ga oxide (In:Ga = 1:5)", "cell": {"name": "cell 8, site 131", "atoms_with_no_defect": "In12 Ga60 O108", "side_Å": 12.98, "film's_density_g/cm³": 5.5}, "charge": "+2", "metals_about_the_vacant_site_in_the_perfect_film": "Ga3", "atoms_within_4_Å_of_the_defect_or_described_below,_by_their_numbers_in_this_cell,_xyz_in_Å": "the vacant site: 0.00 0.00 0.00; Ga 48: 0.78 1.45 0.69; O 145: 1.27 0.88 -1.05; Ga 55: 0.18 -0.60 -1.78; O 98: -2.05 -0.44 0.69; O 170: 0.90 0.23 2.01; O 117: 0.82 -2.26 -1.19; O 96: -0.37 2.80 0.18; O 100: -1.56 -1.21 -2.06; O 73: 2.07 -2.16 1.27; Ga 68: -2.99 -1.12 -0.85; O 85: -1.94 1.93 -2.10; Ga 37: -2.83 0.68 1.95; O 142: 1.03 -0.34 -3.37; Ga 70: 2.73 -0.64 2.32; In 10: -2.16 -2.33 1.82; Ga 12: 2.59 -2.56 -0.55; O 84: 0.96 2.87 2.24; O 87: -0.61 -3.62 0.87; Ga 50: -0.38 -3.65 -0.95; Ga 40: -1.13 3.42 -1.42; Ga 27: 2.76 1.55 -2.22; Ga 42: 0.83 -3.27 2.03; O 165: 3.41 -1.27 -1.64", "about_this_form": ["A wider search in r²SCAN has since found a lower form at this site and charge.", "The film doesn't go back once this defect is undone, so its changes include a lasting rearrangement."], "atoms": [{"line": "O 1s of atom 145", "is": "the most changed O within 4 Å", "neighbours_(and_how_many_O_each_metal_has)": "Ga at 1.90 Å (4 O), Ga at 1.98 Å (4 O), Ga at 2.01 Å (4 O)", "from_the_defect_Å": 1.87, "in_the_perfect_film": "Ga at 1.81 Å (4 O), Ga at 1.82 Å (4 O)", "moved_from_there_Å": 0.89, "initial-state_shift_in_r²SCAN_eV": 1.08, "of_which_the_change_from_the_perfect_film_eV": 1.28, "shift_with_the_hole_eV": {"r²SCAN": 0.87, "LAK": 0.91, "HSE06": 0.93}}, {"line": "Ga 2p of atom 48", "is": "the most changed metal within 4 Å", "neighbours": "O at 1.80, 1.84, 1.90 and 2.11 Å; nearest metal Ga at 2.96 Å", "from_the_defect_Å": 1.79, "in_the_perfect_film": "O at 1.79, 1.82, 1.85 and 1.87 Å; nearest metal Ga at 2.93 Å", "moved_from_there_Å": 0.39, "initial-state_shift_in_r²SCAN_eV": 0.88, "of_which_the_change_from_the_perfect_film_eV": 0.85, "shift_with_the_hole_eV": {"r²SCAN": 0.82, "LAK": 0.83, "HSE06": 0.9}}], "other_atoms_within_4_Å": {"columns": "the atom (and its neighbours), its distance from the defect in Å, its initial-state shift in r²SCAN, and the change in that from the perfect film, in eV", "rows": ["Ga 55 (4 O) 1.89 0.72 0.36", "O 98 (InGa2) 2.21 0.17 0.22", "O 170 (InGa2) 2.21 -0.16 -0.15", "O 117 (Ga3) 2.68 0.48 -0.03", "O 96 (Ga3) 2.83 0.52 0.15", "O 100 (Ga3) 2.86 0.36 0.20", "O 73 (Ga3) 3.25 0.10 0.01", "Ga 68 (5 O) 3.30 0.05 -0.16", "O 85 (In2Ga, was InGa2) 3.45 -0.34 -0.78", "Ga 37 (4 O) 3.50 0.11 -0.14", "O 142 (Ga3) 3.54 0.33 0.03", "Ga 70 (5 O, was 4 O) 3.64 -0.02 -0.01", "In 10 (6 O, was 5 O) 3.66 -0.03 -0.22", "Ga 12 (5 O) 3.69 0.21 -0.03", "O 84 (InGa3, was In2Ga) 3.77 0.58 1.17", "O 87 (InGa2) 3.77 0.25 0.65", "Ga 50 (4 O) 3.79 0.39 0.14", "Ga 40 (4 O) 3.87 -0.19 -0.28", "Ga 27 (4 O) 3.87 0.72 0.79", "Ga 42 (5 O, was 4 O) 3.93 0.48 0.40", "O 165 (InGa2) 3.99 0.19 -0.01"]}, "initial-state_shifts_in_r²SCAN_of_the_cell's_107_O": {"mean_change_from_the_perfect_film_of_the_12_within_4_Å_eV": 0.23, "greatest_eV": {"here": 1.08, "at_the_same_sites_in_the_perfect_film": 0.89}, "number_over_+0.8_eV": {"here": 3, "at_the_same_sites_in_the_perfect_film": 1}}, "rough_addition_to_the_shifts_beside_the_defect_if_it_were_alone,_with_no_background_or_free_carriers,_as_a_point_charge_in_the_film's_calculated_static_permittivity_eV": 0.43, "mean_seconds_for_one_hole_on_16_vCPUs,_with_the_last_two_starting_from_r²SCAN's_orbitals": {"the start in PBEsol": 260, "r²SCAN": 414, "LAK": 530, "HSE06": 2856}, "run_times": ["r²SCAN ground state, with core levels and field gradients, in VASP, 2 runs (179 to 180 atoms): 573 to 735 s each on 16 vCPUs (Intel Xeon).", "single points with a core hole in r²SCAN, then LAK, then HSE06, in VASP, 2 runs (179 atoms): 3,989 to 4,133 s each on 16 vCPUs (AMD EPYC).", "LAK ground state, with core levels and field gradients, in VASP (179 atoms): 845 s on 16 vCPUs (AMD EPYC).", "HSE06 ground state, with core levels and field gradients, in VASP (179 atoms): 4,336 s on 16 vCPUs (AMD EPYC)."]}